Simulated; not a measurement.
{"formula": "SrAg6Au6", "space_group": "Immm", "property": "plasma frequency and Fermi velocity", "method": {"name": "r²SCAN", "program": "The DFT code and BoltzTraP2 26.3.1", "known_error": "In our tests on 28 metals, its plasma frequencies missed the measured ones by 13% in the median and were mostly too high, most of all in the magnets Fe and FeSn, at 1.7 and 2.6 times the measured."}, "notes": ["BoltzTraP2 interpolated the bands from 991 irreducible k-points. The sums over the Fermi surface are at 300 K, without spin–orbit coupling. The plasma frequency is Drude's, unscreened. All electrons are taken to have one mean free path λ, which isn't calculated. Correlations that make electrons heavier are left out."], "values": {"plasma_frequency_eV": 5.51, "rms_fermi_velocity_1e5_m_per_s": 9.32, "resistivity_times_mean_free_path_1e-16_ohm_m2": 16.0, "lowest_plasma_frequency_eV": 5.21, "highest_plasma_frequency_eV": 5.86, "resistivity_times_mean_free_path_along_best_axis_1e-16_ohm_m2": 14.4, "resistivity_times_mean_free_path_along_worst_axis_1e-16_ohm_m2": 18.0}, "structure": {"cell": {"a": 5.512, "b": 9.554, "c": 9.58}, "sites": [["Sr", "2a", 0, 0, 0], ["Ag", "4g", 0, 0.3549, 0], ["Ag", "4h", 0, 0.2782, 0.5], ["Ag", "4i", 0, 0, 0.3553], ["Au", "4j", 0.5, 0, 0.2163], ["Au", "8k", 0.25, 0.25, 0.25]], "relaxed_in": "r²SCAN", "starting_structure": "a calculated one from the Alexandria database"}, "ground_state": {"method": "r²SCAN", "program": "dft", "energy_above_hull_meV_per_atom": 31, "magnetic_order": "none"}, "notes_on_the_results": {"notes": ["The plasma frequency is 5.86 eV along b, 5.45 along a and 5.21 along c, with a root mean square of 5.51. On their own k-mesh, these sums have 0.26 states per eV and atom at the Fermi level.", "The resistivity times λ is 14.4 × 10⁻¹⁶ Ω m² along b, 16.0 along a and 18.0 along c, with a harmonic mean of 16.0."]}, "run_times": {"this_property": ["r²SCAN single point with band energies, 8 runs (13 atoms, 160 k-points): from 9 s (bands at 59 k-points) to 41 s (bands at 320 k-points) on 16 vCPUs (AMD EPYC), summing to 3.6 min.", "BoltzTraP2, band interpolation and Boltzmann transport, 4 runs (13 atoms): from 8 s (5 bands, 59 irreducible k-points) to 14 s (6 bands, 991 irreducible k-points) on 4 vCPUs, summing to 46 s.", "Together these used 61 vCPU-minutes."]}}